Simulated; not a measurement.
{"formula": "Cs3SrAs2O6", "space_group": "P-3m1", "property": "band gap", "method": {"name": "HSE06, without phonons or spin–orbit coupling", "program": "dft", "known_error": "In our tests HSE06 and r²SCAN disagreed on which magnets are half-metals, as on Co₂MnSi and Co₂FeSi, and we have no test of one spin's gap against measurement."}, "notes": ["HSE06 exaggerates a metal's splitting of the spins, and can make a half-metal of one that really has no such gap, or no moments.", "The calculation keeps the crystal's symmetry, so it could miss a gap that needs orbitals or charges to order, or atoms to pair.", "The remaining notes are on the crystal's structure and ground state.", "Without a U, r²SCAN can turn an insulating oxide or halide with moments into a metal.", "r²SCAN can give a metal moments that are too large, or that the real one lacks, and can choose the wrong order."], "caution": "The crystal's structure or ground state is in some doubt; see the notes after the results.", "structure": {"cell": {"a": 6.316, "c": 7.781}, "sites": [["Cs", "1a", 0, 0, 0], ["Cs", "2d", "1/3", "2/3", 0.3198], ["Sr", "1b", 0, 0, 0.5], ["As", "2d", "1/3", "2/3", 0.7738], ["O", "6i", 0.1873, 0.8127, 0.6869]], "relaxed_in": "r²SCAN", "starting_structure": "a calculated one from the Alexandria database"}, "values": {"band_gap_eV": 0.0, "gap_of_one_spin_eV": 4.83}, "ground_state": {"method": "r²SCAN", "program": "dft", "energy_above_hull_meV_per_atom": 82, "band_gap_eV": 0.0, "magnetic_order": "ferromagnetic", "kind_of_order_is_decided_in_this_method": false}, "notes_on_the_results": {"notes": ["It is a half-metal in HSE06: the majority spin has a gap of 4.83 eV, with the Fermi level about 0.8 eV above the gap's lower edge.", "In r²SCAN it is a half-metal too.", "The remaining notes are on the crystal's structure and ground state.", "The magnetic order is undecided, since a rougher run with opposed spins, which are slight within the atomic spheres, ended near or below parallel spins and wasn't followed up.", "The ground state's Fermi level lies about 0.3 eV below a gap of about 3.4 eV, with 1 hole between them for every 12 atoms."]}, "run_times": {"this_property": ["HSE06 single point with band energies (12 atoms, 72 k-points, bands at 2 k-points, spin-polarised): 1.8 min on 16 vCPUs (Intel Xeon)."]}}